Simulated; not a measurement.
{"formula": "CuCrTiS4", "space_group": "Ima2", "property": "magnetic ground state among collinear orders", "method": {"name": "r²SCAN", "program": "dft", "known_error": "On metals of V to Ni other than oxides and halides in our tests, it told rightly whether a magnet has a net moment or is an antiferromagnet in 82 of 96, made strong magnets' net moments 14% too large on average, and gave moments to 13 of 22 that have no magnetic order. Its competing phases and elements may have used one too. Put on one zero, their energies agreed within 0.13 meV per atom in nine of ten, but about one magnetic run in fifty ended in another state."}, "notes": ["The moments are spins alone, and a site's is that within a sphere whose radius is about 0.4 of its atom's shortest bond.", "A label such as S1 counts that element's sites, in the structure's order.", "r²SCAN can give a metal moments that are too large, or that the real one lacks, and can choose the wrong order."], "caution": "Some of these results are doubtful; see the notes after them.", "values": {"magnetic_order": "antiferromagnetic", "kind_of_order_is_decided_in_this_method": true, "net_moment_μB_per_formula_unit": 0.0, "site_moments_μB": {"Cr": [2.71, -2.71], "S1": [0.04, -0.04], "S2": [0.04, -0.04]}, "list_of_orders": [{"order": "the ground state's order (spins opposed in none of the Cr–Cr pairs at 3.55 Å, all at 6.06 Å, none at 6.97 Å and all at 7.02 Å)", "energy_meV_per_magnetic_atom": -12.4}, {"order": "spins opposed in none of the Cr–Cr pairs at 3.55 Å, half at 6.06 Å, all at 6.97 Å and half at 7.02 Å", "energy_meV_per_magnetic_atom": -6.0}, {"order": "spins opposed in half of the Cr–Cr pairs at 3.55 Å, half at 6.06 Å, none at 6.97 Å and half at 7.02 Å", "energy_meV_per_magnetic_atom": -3.0}, {"order": "spins opposed in half of the Cr–Cr pairs at 3.55 Å, half at 6.06 Å, all at 6.97 Å and half at 7.02 Å", "energy_meV_per_magnetic_atom": -1.2}, {"order": "parallel spins", "energy_meV_per_magnetic_atom": 0}, {"order": "spins opposed in all of the Cr–Cr pairs at 3.55 Å, none at 6.06 Å, none at 6.97 Å and all at 7.02 Å", "energy_meV_per_magnetic_atom": 4.5}]}, "structure": {"cell": {"a": 7.097, "b": 9.894, "c": 6.975}, "sites": [["Cu", "4b", 0.25, 0.1247, 0], ["Cr", "4a", 0, 0, 0.4995], ["Ti", "4b", 0.25, 0.7493, 0.2471], ["S", "4b", 0.25, 0.5047, 0.2339], ["S", "4b", 0.25, 0.5052, 0.7655], ["S", "8c", 0.0103, 0.7444, 0.9993]], "relaxed_in": "r²SCAN", "starting_structure": "a calculated one from the Alexandria database"}, "ground_state": {"method": "r²SCAN", "program": "dft", "energy_above_hull_meV_per_atom": 0}, "notes_on_the_results": {"notes": ["By their coarse meshes of k-points, the list's energies can be several meV off.", "The crystal's structure is within 0.1 Å of space group Imma.", "Spins are parallel out to 3.55 Å, and opposed in all of the Cr–Cr pairs at 6.05 Å and in none at 6.98 Å. The spins form alternating (010) layers, 4.9 Å apart.", "This is the lowest state found from ten collinear starts. The list's distances and energies, per Cr, are from rougher runs with fewer k-points, on the structure relaxed from parallel spins. With the two compared states relaxed and with the full k-points, this state lies 12.9 meV per Cr below parallel spins. The list leaves out further states, from +8.6 up.", "The ground state's bands, in r²SCAN, touch or overlap only slightly, and that functional can close a real gap."]}}